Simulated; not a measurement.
{"formula": "GeS", "space_group": "Pnma", "property": "the band gap in LAK, TASK, mTASK or HLE17, semilocal stand-ins for a hybrid", "method": {"name": "a meta-GGA made for gaps, starting from the crystal as relaxed in r²SCAN+rVV10", "program": "VASP 6.6.1", "settings": {"functional": "TASK"}, "run_in": "TASK", "in_general": "Each meta-GGA is self-consistent on the ground state's structure and magnetic order, without spin–orbit coupling. In our tests against measured gaps, mean errors for s–p semiconductors and wide-gap insulators were: TASK +0.1 and −0.5 eV, mTASK +0.4 and +0.5, LAK −0.2 and −2.4, HLE17 −0.3 and −1.7, and r²SCAN −0.6 and −2.5. All were low for oxides with empty d shells, and TASK averaged −0.7 in oxides and fluorides. VASP gives the levels, and our own scripts find the band edges. Any check in GPAW calls Libxc through a wrapper of our own for LAK and HLE17, and makes some of its PAW files afresh."}, "values": {"band_gap_in_TASK_in_eV": 1.69, "excess_of_the_least_direct_gap_over_the_band_gap_in_TASK_in_eV": 0}, "structure": {"cell": {"a": 10.574, "b": 3.604, "c": 4.424}, "sites": [["Ge", "4c", 0.1244, 0.25, 0.1302], ["S", "4c", 0.3476, 0.25, 0.9902]], "relaxed_in": "r²SCAN+rVV10", "starting_structure": "a measured one from the Crystallography Open Database"}, "notes_on_the_results": {"notes": ["Band gap in TASK, by VASP, on the structure that r²SCAN+rVV10 gave: 1.69 eV, direct, at Γ.", "Band gap in r²SCAN+rVV10 itself, by our DFT code in the ground state: 1.29 eV, direct, at Γ."]}, "run_times": {"this_calculation": ["VASP, TASK ground state and band-edge search (8 atoms, 60 k-points): 1.9 min on 16 vCPUs (Intel Xeon)."]}}